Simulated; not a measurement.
{"material": "amorphous SiO₂/largely crystalline HfO₂ with an oxide layer of 75% In and 25% Ti", "family": "dipole layers between amorphous silica and largely crystalline hafnia", "design": {"dopant": "In", "codopant": "Ti", "share": 25}, "added_cations_1e14_per_cm2": {"In": 5.44, "Ti": 1.81}, "method": "Learned potentials made this structure. NEP89 quenched the two films, and PET-MAD relaxed them, and then, with every mass set to 25 u, melted the middle of the stack at 5000 K, held it at 3200 K for 4.5 ps, cooled it to 1400 K in 9 ps and then to 100 K, and relaxed it. r²SCAN at 500 eV (PAW, Γ point, dipole correction) then relaxed it for up to 12 steps, towards 0.12 eV/Å. Atoms tagged 0 stayed where the potentials put them, and those tagged 2 moved as one body. The undoped stacks' and crystalline oxides' values were calculated beforehand in the DFT code, with the same PAW files. A threshold shift is the vacuum step of a blank, which is the same stack with a layer of HfO₂, less this stack's.", "check_against_measurements": "This method missed its check: for six elements, differences between mean shifts were 0.32 V off, where 0.25 was allowed and predicting no change gives 0.44. That supports a large change's direction, and not its size. The other quantities are unchecked. No measured shift was compared for In. Measured with Ti alone, in other stacks: about +0.25 V for 1 nm of its oxide (Maeng et al., Applied Physics Letters 96, 082905, 2010).", "limits": "There is no silicon channel, gate metal or fixed charge, and the layer was put at the interface by hand. The potentials have no explicit long-range electrostatics. PET-MAD's energies favour large dipoles more than r²SCAN's do, so it probably exaggerates differences between layers. The slab's free faces can set its gap. The melt's height is fixed by an assumed volume for each oxide, which the added thickness mostly repeats.", "note": "This is one small glass. Its step scatters from glass to glass by 0.6 to 1.2 V, depending on the layer, so only the mean of many is a prediction. A state's shares are as the DFT code divides it among the atoms, and another division would give other shares.", "zero_of_the_shifts": "The blank only adds HfO₂ to HfO₂, which should shift nothing, yet its vacuum step lies 0.26 ± 0.05 V from that of the stack with no layer, for an unknown cause. So the zero of these shifts is unsure by about that much, and those from the blank were mostly more negative than the measured ones. This layer's mean shift is negative from the blank and positive from the stack with no layer, so the calculation doesn't show which way it moves a threshold.", "threshold_shift_of_all_cells_V": {"mean": -0.043, "standard_error": 0.065, "cells": 127, "mean_from_the_stack_with_no_layer": 0.22}, "r2SCAN": {"vacuum_step_hafnia_less_silica_eV": -1.782, "slab_gap_eV": 3.548, "highest_filled_state_shares": {"O": 0.95, "Si": 0.0, "Hf": 0.02, "In": 0.01, "Ti": 0.02}, "lowest_empty_state_shares": {"O": 0.54, "Si": 0.02, "Hf": 0.07, "In": 0.31, "Ti": 0.05}, "threshold_shift_V": -0.146, "largest_force_left_eV_per_angstrom": 0.113, "dopants": {"In": {"effective_coordination_number": 4.4, "oxygen_bond_angstrom": 2.108, "share_of_its_oxygens_on_Si": 0.39, "share_of_its_oxygens_on_Hf": 0.65}, "Ti": {"effective_coordination_number": 3.81, "oxygen_bond_angstrom": 1.826, "share_of_its_oxygens_on_Si": 0.25, "share_of_its_oxygens_on_Hf": 0.5}}, "Si_O_Si_bridges": 42, "oxygens_on_one_Si": 12, "O_O_bonds": 0}, "structure_from_the_learned_potentials": {"cell_angstrom": [10.5, 10.5, 29.0], "elements": "O O O O Si O O Si Si Si O O Si O O O O Si Si O O O O O Si Si O Si O O O O O Si Si Si O Si Si Si Si O O O O O O Si O O O O O O O O O O Si Si Si O O Si O O Si O O O Si O O O O O Hf O O Hf O O O O Hf O O O O O O O Hf O Hf O Hf O O Hf O O Hf Hf Hf Hf O Hf Hf O O Hf O O Hf O O O O O O Hf Hf O Hf O O O O O Hf Hf Hf O O Hf O Hf O O Hf O O O O O In O In O Ti In In In O O O O O In O O Ti O O", "tags": "101101000001100010010001011001010111111110001101100101011110111010010001211112222122122111112211122211121112211212122121211121121212222212211222111111111111111111111", "positions_angstrom": [[2.679, 7.067, 10.136], [8.428, 9.501, 7.407], [1.289, 2.505, 9.573], [9.904, 4.663, 13.555], [6.46, 1.243, 5.931], [7.615, 6.936, 12.013], [7.334, 5.438, 5.648], [0.918, 10.482, 6.445], [5.293, 10.36, 8.176], [8.407, 6.592, 6.106], [3.147, 2.494, 6.014], [0.868, 2.472, 14.65], [6.771, 7.965, 11.142], [2.041, 4.934, 5.984], [6.105, 4.55, 7.898], [6.341, 0.931, 7.523], [5.189, 10.396, 9.764], [0.314, 2.493, 8.258], [7.405, 8.448, 8.103], [1.891, 9.875, 10.04], [0.814, 1.424, 7.168], [8.409, 8.034, 5.276], [5.873, 8.886, 7.714], [4.557, 5.188, 10.081], [0.693, 5.272, 6.852], [5.293, 10.376, 11.384], [5.512, 1.384, 11.925], [3.574, 0.929, 6.059], [9.287, 2.164, 8.651], [5.449, 2.872, 9.791], [3.861, 0.274, 7.535], [3.856, 9.835, 11.922], [2.281, 0.068, 5.547], [0.546, 9.458, 9.232], [3.217, 9.42, 16.174], [0.728, 3.709, 13.657], [3.492, 5.978, 12.372], [1.156, 6.672, 9.604], [9.071, 1.301, 10.019], [0.805, 8.914, 14.065], [2.306, 10.101, 11.586], [7.872, 6.982, 7.598], [10.147, 10.115, 5.497], [5.003, 0.852, 5.261], [6.491, 9.405, 11.882], [0.193, 7.966, 9.689], [0.218, 3.897, 7.517], [6.401, 2.459, 11.071], [1.971, 1.153, 11.836], [9.927, 5.966, 6.081], [1.153, 6.205, 8.08], [5.227, 7.479, 10.878], [7.592, 0.254, 5.271], [1.454, 9.131, 12.573], [3.555, 4.084, 8.025], [7.544, 1.449, 10.438], [3.157, 6.126, 18.171], [6.966, 3.675, 11.943], [1.012, 2.25, 11.158], [6.264, 4.364, 6.266], [4.007, 6.454, 10.871], [9.779, 10.371, 9.683], [0.577, 5.636, 10.676], [4.898, 4.13, 8.938], [9.938, 1.889, 11.272], [6.743, 2.852, 5.816], [3.355, 4.049, 6.399], [1.277, 3.504, 12.133], [0.94, 9.397, 7.649], [4.732, 4.597, 5.711], [8.635, 9.6, 5.798], [7.474, 8.352, 9.717], [4.496, 9.59, 21.924], [5.808, 7.743, 19.835], [3.083, 0.772, 19.952], [5.873, 4.355, 19.442], [1.888, 6.074, 19.676], [7.264, 0.844, 23.683], [1.967, 9.588, 21.717], [0.724, 2.59, 23.306], [7.264, 7.846, 23.695], [0.2, 9.677, 18.098], [7.264, 4.339, 23.689], [4.821, 4.344, 23.732], [4.33, 0.839, 18.276], [4.821, 7.838, 23.734], [4.5, 2.592, 21.918], [3.084, 7.937, 20.036], [8.312, 0.943, 20.11], [0.59, 4.493, 19.519], [3.068, 4.256, 20.081], [2.844, 9.48, 17.837], [5.969, 2.591, 23.312], [9.743, 9.59, 21.926], [9.53, 4.242, 18.274], [0.048, 4.677, 16.507], [6.965, 2.631, 19.623], [4.822, 0.843, 23.734], [7.216, 6.099, 21.734], [5.968, 9.59, 23.315], [0.58, 7.265, 13.997], [4.678, 3.01, 14.058], [9.533, 0.858, 18.382], [0.719, 6.091, 23.308], [1.692, 2.573, 19.633], [1.605, 9.556, 19.554], [2.912, 2.506, 17.997], [3.381, 7.841, 22.203], [5.964, 6.092, 23.315], [0.337, 2.509, 17.987], [5.742, 5.755, 14.364], [8.628, 7.842, 22.217], [4.23, 8.15, 16.182], [7.214, 9.592, 21.73], [7.062, 6.113, 19.55], [4.498, 6.093, 21.915], [10.077, 4.344, 23.736], [6.954, 0.46, 14.731], [2.018, 7.844, 23.681], [5.766, 0.998, 19.76], [9.744, 6.094, 21.922], [4.017, 4.77, 14.234], [6.817, 9.614, 19.689], [5.488, 2.33, 17.426], [3.384, 4.342, 22.2], [8.337, 7.818, 20.041], [3.929, 0.401, 16.111], [1.971, 2.593, 21.717], [8.276, 2.67, 18.115], [2.018, 4.338, 23.674], [4.402, 7.778, 18.317], [3.386, 0.841, 22.201], [8.632, 4.343, 22.215], [10.078, 0.842, 23.735], [9.747, 2.594, 21.923], [0.723, 9.588, 23.307], [0.567, 7.608, 19.417], [8.635, 0.842, 22.212], [2.018, 0.839, 23.671], [5.837, 6.366, 17.679], [9.43, 8.051, 18.16], [1.968, 6.097, 21.722], [10.075, 7.839, 23.739], [7.22, 2.597, 21.728], [9.198, 0.712, 16.404], [9.892, 9.624, 14.22], [7.652, 5.214, 13.103], [3.471, 4.372, 16.126], [1.344, 6.125, 12.452], [8.349, 4.356, 20.091], [10.11, 6.069, 15.305], [1.658, 3.213, 16.377], [5.487, 1.664, 15.324], [6.579, 6.989, 15.807], [8.204, 9.696, 18.331], [1.835, 4.863, 14.147], [0.569, 0.849, 19.897], [1.954, 9.291, 15.177], [10.333, 7.334, 16.498], [4.347, 4.298, 18.031], [7.862, 8.525, 16.15], [8.306, 5.982, 15.0], [8.419, 10.093, 15.31], [8.548, 6.058, 18.11], [5.395, 9.608, 18.193]]}, "structure_after_r2SCAN": {"cell_angstrom": [10.5, 10.5, 29.0], "elements": "O O O O Si O O Si Si Si O O Si O O O O Si Si O O O O O Si Si O Si O O O O O Si Si Si O Si Si Si Si O O O O O O Si O O O O O O O O O O Si Si Si O O Si O O Si O O O Si O O O O O Hf O O Hf O O O O Hf O O O O O O O Hf O Hf O Hf O O Hf O O Hf Hf Hf Hf O Hf Hf O O Hf O O Hf O O O O O O Hf Hf O Hf O O O O O Hf Hf Hf O O Hf O Hf O O Hf O O O O O In O In O Ti In In In O O O O O In O O Ti O O", "tags": "101101000001100010010001011001010111111110001101100101011110111010010001211112222122122111112211122211121112211212122121211121121212222212211222111111111111111111111", "positions_angstrom": [[2.727, 7.169, 9.977], [8.428, 9.501, 7.407], [1.278, 2.501, 9.574], [9.673, 4.874, 13.378], [6.46, 1.243, 5.931], [7.588, 6.994, 11.99], [7.334, 5.438, 5.648], [0.918, 10.482, 6.445], [5.293, 10.36, 8.176], [8.407, 6.592, 6.106], [3.147, 2.494, 6.014], [0.585, 2.753, 14.5], [6.749, 8.012, 11.109], [2.041, 4.934, 5.984], [6.105, 4.55, 7.898], [6.341, 0.931, 7.523], [5.161, 10.39, 9.762], [0.314, 2.493, 8.258], [7.405, 8.448, 8.103], [1.855, 9.983, 10.005], [0.814, 1.424, 7.168], [8.409, 8.034, 5.276], [5.873, 8.886, 7.714], [4.534, 5.179, 10.099], [0.693, 5.272, 6.852], [5.23, 10.384, 11.381], [5.442, 1.395, 11.903], [3.574, 0.929, 6.059], [9.287, 2.164, 8.651], [5.42, 2.852, 9.762], [3.861, 0.274, 7.535], [3.782, 9.844, 11.911], [2.281, 0.068, 5.547], [0.52, 9.498, 9.217], [2.772, 9.747, 16.032], [0.518, 3.972, 13.47], [3.392, 6.18, 12.287], [1.187, 6.729, 9.567], [9.04, 1.302, 10.009], [0.458, 9.181, 13.902], [2.252, 10.178, 11.551], [7.872, 6.982, 7.598], [10.147, 10.115, 5.497], [5.003, 0.852, 5.261], [6.425, 9.418, 11.895], [0.206, 8.007, 9.693], [0.218, 3.897, 7.517], [6.357, 2.445, 11.048], [1.934, 1.216, 11.879], [9.927, 5.966, 6.081], [1.153, 6.205, 8.08], [5.232, 7.512, 10.773], [7.592, 0.254, 5.271], [1.318, 9.18, 12.469], [3.555, 4.084, 8.025], [7.513, 1.44, 10.435], [2.678, 6.397, 17.981], [6.911, 3.672, 11.905], [0.967, 2.291, 11.158], [6.264, 4.364, 6.266], [3.99, 6.518, 10.779], [9.732, 10.368, 9.666], [0.658, 5.741, 10.704], [4.898, 4.13, 8.938], [9.908, 1.875, 11.264], [6.743, 2.852, 5.816], [3.355, 4.049, 6.399], [1.173, 3.602, 12.042], [0.94, 9.397, 7.649], [4.732, 4.597, 5.711], [8.635, 9.6, 5.798], [7.494, 8.409, 9.716], [3.983, 9.867, 21.733], [5.328, 7.997, 19.647], [2.587, 1.044, 19.799], [5.41, 4.634, 19.294], [1.395, 6.36, 19.484], [6.752, 1.12, 23.493], [1.454, 9.865, 21.527], [0.212, 2.867, 23.115], [6.752, 8.123, 23.504], [-0.267, 9.942, 17.921], [6.751, 4.616, 23.499], [4.308, 4.621, 23.541], [3.871, 1.106, 18.157], [4.308, 8.115, 23.544], [3.987, 2.869, 21.728], [2.598, 8.21, 19.842], [7.827, 1.221, 19.901], [0.109, 4.757, 19.361], [2.588, 4.541, 19.892], [2.379, 9.816, 17.684], [5.457, 2.868, 23.122], [9.23, 9.866, 21.736], [9.079, 4.509, 18.09], [-0.218, 4.964, 16.428], [6.485, 2.881, 19.393], [4.31, 1.12, 23.544], [6.703, 6.376, 21.544], [5.455, 9.867, 23.125], [0.254, 7.535, 13.922], [4.418, 3.202, 13.891], [9.067, 1.124, 18.175], [0.206, 6.368, 23.118], [1.198, 2.838, 19.461], [1.122, 9.828, 19.378], [2.481, 2.772, 17.867], [2.869, 8.117, 22.013], [5.451, 6.368, 23.125], [-0.118, 2.77, 17.805], [5.512, 5.9, 14.268], [8.116, 8.119, 22.026], [3.718, 8.444, 16.034], [6.701, 9.869, 21.54], [6.595, 6.384, 19.364], [3.986, 6.369, 21.725], [9.564, 4.621, 23.546], [6.568, 0.661, 14.58], [1.505, 8.12, 23.491], [5.283, 1.255, 19.637], [9.232, 6.371, 21.732], [3.78, 4.96, 14.106], [6.351, 9.874, 19.497], [5.106, 2.573, 17.355], [2.872, 4.618, 22.01], [7.857, 8.1, 19.838], [3.516, 0.71, 15.976], [1.458, 2.87, 21.527], [7.828, 2.94, 17.892], [1.505, 4.614, 23.484], [3.934, 8.044, 18.114], [2.874, 1.118, 22.01], [8.12, 4.62, 22.024], [9.565, 1.119, 23.544], [9.234, 2.871, 21.732], [0.21, 9.865, 23.117], [0.079, 7.88, 19.236], [8.122, 1.119, 22.022], [1.505, 1.115, 23.481], [5.398, 6.64, 17.499], [8.959, 8.335, 17.948], [1.456, 6.374, 21.531], [9.563, 8.116, 23.548], [6.707, 2.873, 21.538], [8.822, 0.927, 16.172], [9.547, 9.902, 13.897], [7.549, 5.251, 13.011], [3.156, 4.572, 15.97], [1.272, 6.586, 12.408], [7.881, 4.614, 19.884], [9.85, 6.306, 15.203], [1.304, 3.459, 16.234], [5.137, 1.885, 15.235], [6.381, 7.1, 15.691], [7.72, 9.978, 18.117], [1.587, 5.158, 13.982], [0.072, 1.12, 19.715], [1.498, 9.682, 15.052], [9.994, 7.59, 16.378], [3.88, 4.583, 17.911], [7.586, 8.728, 15.943], [8.064, 6.042, 14.963], [8.072, 10.317, 15.06], [8.082, 6.324, 17.902], [4.928, 9.877, 18.031]]}, "run_times": ["melt and quench of 2 cells with the learned potential PET-MAD, 64 runs (165 atoms): 2,012 to 5,506 s each on 4 vCPUs (AMD EPYC, Intel Xeon).", "r²SCAN relaxation, 127 runs (165 atoms): 102 to 1,129 s each on 16 vCPUs (AMD EPYC, Intel Xeon).", "HSE06 single point, 4 runs (165 atoms): 474 to 1,427 s each on 16 vCPUs (AMD EPYC, Intel Xeon)."]}